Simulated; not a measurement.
{"formula": "CaTiMo(PO4)3", "space_group": "R3c", "property": "band gap", "method": {"name": "HSE06, without phonons or spin–orbit coupling", "program": "dft", "known_error": "In our one test on a magnet of a 4d or 5d metal HSE06's gap was about 2 eV wider than the measured one, and in 44 magnetic insulators of 3d metals it missed by 0.7 eV on average."}, "notes": ["HSE06's band edges were sought on its k-mesh, at points where the ground state's bands lie at or near their edges, and where its own levels pointed to a narrower gap. So a place that symmetry doesn't fix is usually taken from those bands, and is only rough.", "An atomic sphere holds only a third to three quarters of a 4d or 5d ion's spin.", "Coordinates of k are in the reciprocal axes of the conventional cell.", "The remaining notes are on the crystal's structure and ground state.", "The gap in r²SCAN+U may be too narrow, but a U on Mo or W can also open a gap in a crystal that is really a metal.", "r²SCAN+U can choose the wrong magnetic order, or give one to a crystal that really has none."], "caution": "Some of these results are doubtful; see the notes after them.", "structure": {"cell": {"a": 8.699, "c": 21.912}, "sites": [["Ca", "6a", 0, 0, -0.0012], ["Ti", "6a", 0, 0, 0.1483], ["Mo", "6a", 0, 0, 0.3562], ["P", "18b", 0.0093, 0.2969, 0.2509], ["O", "18b", 0.0079, 0.1904, 0.9176], ["O", "18b", 0.0149, 0.1945, 0.1933], ["O", "18b", 0.1329, 0.4643, 0.9755], ["O", "18b", 0.1812, 0.4801, 0.2496]], "relaxed_in": "r²SCAN+U (U = 1.4 eV on Ti and 2.7 eV on Mo)", "starting_structure": "a calculated one from the Materials Project"}, "values": {"band_gap_eV": 1.45, "gap_type": "indirect, but nearly direct", "valence_top_at": "zone-boundary point k = (0, 0, 1.5)", "conduction_bottom_at": "Γ", "least_direct_gap_eV": 1.47, "least_direct_gap_at": "near k = (0.26, 0.19, 0.63)", "sizes_of_the_largest_moments_within_atomic_spheres_μB": {"Mo": 1.64}}, "ground_state": {"method": "r²SCAN+U", "program": "dft", "energy_above_hull_meV_per_atom": 13, "band_gap_eV": 1.33, "magnetic_order": "antiferromagnetic"}, "notes_on_the_results": {"notes": ["HSE06 can hold up moments and open a false gap in a compound of a 4d or 5d metal that is really a metal, as many ruthenates and molybdates are."]}, "run_times": {"this_property": ["HSE06 single point with band energies (36 atoms, 16 k-points, bands at 3 k-points, spin-polarised): 2.1 min on 16 vCPUs (AMD EPYC).", "PBEsol+U single point (36 atoms, 9 k-points, spin-polarised): 21 s on 4 vCPUs (AMD EPYC).", "HSE06 single point (36 atoms, 16 k-points, spin-polarised): 59 s on 16 vCPUs (AMD EPYC).", "Together these used 51 vCPU-minutes."]}}